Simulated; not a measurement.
{"fragment": "ScCp3", "formula": "ScC15H15", "abbreviations": {"Cp": "cyclopentadienyl, C5H5"}, "face": "Al₃Sc(111)", "about": "Part of a network of reactions for the thermal atomic layer deposition of Al3Sc on itself. The slab was cut from the crystal at rev-vdW-DF2's lattice (a = 4.094 Å), and is 7.3 Å thick, with its lowest 50% of atoms held and Al and Sc outermost. In rev-vdW-DF2 it had the lowest surface energy of 9 endings of 5 low-index faces that aren't polar, each in its smallest cell, at chemical potentials midway between those of the film's equilibria with its two neighbouring solids. In rev-vdW-DF2's tests of this slab with Cl, CO and an adatom, a finer k-mesh than the energies' moved an energy of adsorption by up to 0.03 eV (2.3%), a wider cell (where the site was the same) by 0.04 eV (2.8%), and more held layers by 0.11 eV (7.6%), where the percentages are of those energies' mean size.", "method": "Plane-wave PAW DFT. rev-vdW-DF2 made the structures and vibrations, from starts that learned potentials proposed, and r²SCAN+rVV10, optB88-vdW and RPBE are single points on those structures. optB88-vdW is close kin to rev-vdW-DF2, so their agreement shows little, and RPBE has no dispersion, so it binds large fragments too weakly. A star marks what is adsorbed. Each fragment is alone in its cell on a clean face, where a film that grows is crowded and rough. Energies are electronic, with no zero-point energy unless they say so. The slab is Al84Sc28, with its lowest 56 atoms held, in a cell of 2.03 nm² by 27.5 Å, with a dipole correction. Its k-mesh is 2×2 shifted for structures and 2×2 shifted for energies, which are extrapolated from a Gaussian smearing of 0.2 eV. Each energy had a search for lower electronic states. rev-vdW-DF2's also tested for a magnet, and the other methods have spin only where it found one. Free molecules and solids were relaxed in rev-vdW-DF2 too, in cells and meshes of their own, and each method has one cutoff for them and the slab. Atoms count as bonded within 1.22 times the sum of their covalent radii plus 0.1 Å, and hollows of different stacking aren't told apart. Wavenumbers are with the slab held still, so by the reduced mass the stretch of a bond to one of its atoms is too low, by up to about half where that atom is much the lighter.", "search": "The learned potential PET-MAD relaxed 112 starts, which were made by bringing the free molecule down onto the face, so a form that lies behind a barrier isn't among them. It then tried 96 changes to the lowest. Another learned potential relaxed 144 more starts. DFT relaxed 4 of the proposed structures. Its metal stayed off the slab. ", "known_errors": ["Against 9 binding energies of H, O and small molecules on Ru, Rh and Ir, derived from measurements, the mean absolute error was 0.33 eV (29% of the mean size) in rev-vdW-DF2, 0.49 (43%) in r²SCAN+rVV10, 0.33 (29%) in optB88-vdW and 0.29 (25%) in RPBE. In rev-vdW-DF2, all of them were too strong. RPBE's error is mostly that of NH₃ and two alkanes, which it binds too weakly or not at all. In rev-vdW-DF2, 7 differences between them of over 0.2 eV (0.61 on average) were 25% off, and 100% had the right sign. So rev-vdW-DF2 missed our pass mark (0.2 eV and 25%, with differences under 50% off and 85% right in sign). Trends between faces are barely tested. No measured case had a halogen, a precursor or a large ligand, or was on Mo or a compound.", "In all 26 whole reactions that were checked against tabulated enthalpies (of metal halides, carbonyls and RuO₄), all four methods put the way from the gaseous precursor to the film too far uphill, by a mean 1.6 to 1.9 eV a molecule (47% to 57% of the mean size). Their spread doesn't show this error, and how it's shared among the steps is unknown.", "A random 75 early fragments were searched again, about three times as hard and from another seed. In rev-vdW-DF2 that found a state over 0.1 eV lower (3% of a mean formation energy) in 6 of them, by at most 0.8 eV. The larger ones among them had had about 50 to 65 starts on PET-MAD, where later ones have 112."], "adsorption_energy_eV": {"reaction": "ScCp3(g) → ScCp3*", "rev-vdW-DF2": -1.47, "r²SCAN+rVV10": -1.48, "optB88-vdW": -1.51, "RPBE": -0.22, "range": "1.29 eV, 110% of their mean size (0.04 eV without RPBE)", "signs": "agree"}, "formation_energy_eV": {"reaction": "Sc(solid) + 15 CH4(g) → ScCp3* + 22.5 H2(g)", "rev-vdW-DF2": 13.21, "r²SCAN+rVV10": 15.15, "optB88-vdW": 12.99, "RPBE": 16.85, "range": "3.86 eV, 27% of their mean size (2.16 eV without RPBE)", "signs": "agree"}, "desorption": {"about": "Whole, by detailed balance with an ideal gas, assuming that every collision sticks with no barrier, on 15 sites a nm². It may react sooner. The adsorbate's atoms vibrate harmonically on a rigid slab, with imaginary modes and those under 50 cm⁻¹ raised to that, which understates the entropy of what is loosely bound.", "°C": [200, 300, 400], "rev-vdW-DF2_zero_point_change_on_adsorbing_eV": -0.0, "free_energy_of_adsorption_at_10_Pa_eV": {"rev-vdW-DF2": [-0.11, 0.16, 0.44], "r²SCAN+rVV10": [-0.12, 0.16, 0.43], "optB88-vdW": [-0.15, 0.13, 0.4]}, "log10_rate_constant_per_s": {"rev-vdW-DF2": [2.5, 5.1, 6.9], "r²SCAN+rVV10": [2.5, 5.1, 6.9], "optB88-vdW": [2.1, 4.8, 6.6], "range": [0.4, 0.3, 0.3]}, "unbound_at_this_structure_or_too_weakly_bound_for_a_rate_in": ["RPBE"]}, "in_rev-vdW-DF2": {"bonded": "C to 1 Sc (×5)", "bonds_to_the_slab_Å": {"C12–Sc(s)": [2.55], "C14–Sc(s)": [2.54], "C16–Sc(s)": [2.54], "C18–Sc(s)": [2.57], "C20–Sc(s)": [2.58]}, "own_bonds_Å": {"Sc1–C2": 2.44, "Sc1–C4": 2.47, "C2–C4": 1.42, "Sc1–C6": 2.49, "C4–C6": 1.42, "Sc1–C8": 2.47, "C6–C8": 1.42, "Sc1–C10": 2.44, "C2–C10": 1.42, "C8–C10": 1.42, "Sc1–C14": 2.52, "C12–C14": 1.43, "Sc1–C16": 2.52, "C14–C16": 1.45, "C16–C18": 1.43, "C12–C20": 1.42, "C18–C20": 1.42, "Sc1–C22": 2.47, "Sc1–C24": 2.46, "C22–C24": 1.42, "Sc1–C26": 2.47, "C24–C26": 1.42, "Sc1–C28": 2.47, "C26–C28": 1.42, "Sc1–C30": 2.46, "C22–C30": 1.42, "C28–C30": 1.42}, "bader_charge_e": -0.2, "bader_charges_e": {"Sc1": 1.68, "C2": -0.15, "C4": -0.16, "C6": -0.14, "C8": -0.16, "C10": -0.15, "C12": -0.16, "C14": -0.31, "C16": -0.31, "C18": -0.15, "C20": -0.14, "C22": -0.13, "C24": -0.17, "C26": -0.15, "C28": -0.15, "C30": -0.17}, "work_function_eV": {"clean": 4.43, "with_it": 3.39}, "d_band_centre_of_the_bonded_atoms_when_clean_eV": 1.96, "largest_move_of_a_slab_atom_Å": 0.55, "wavenumbers_cm-1": "22 30 33 49 59 62 78 83 97 126 130 163 217 244 250 255 273 301 314 364 400 563 593 601 602 604 606 708 711 772 773 779 781 786 789 797 805 813 818 831 833 833 834 868 876 876 883 894 966 989 1002 1006 1008 1008 1044 1046 1048 1050 1053 1055 1078 1122 1124 1232 1246 1249 1317 1327 1351 1357 1358 1363 1395 1397 1424 1426 1427 1428 3069 3077 3084 3110 3114 3114 3120 3121 3124 3130 3132 3144 3148 3149 3161", "structure_Å": "Sc1 0.00 0.00 4.91; C2 -1.80 1.36 5.85; H3 -1.60 1.96 6.73; C4 -1.67 1.78 4.50; H5 -1.35 2.76 4.16; C6 -2.04 0.70 3.66; H7 -2.06 0.71 2.57; C8 -2.40 -0.40 4.49; H9 -2.75 -1.37 4.14; C10 -2.26 0.01 5.84; H11 -2.47 -0.60 6.72; C12 2.42 0.38 2.58; H13 3.08 1.25 2.64; C14 0.99 0.42 2.63; H15 0.38 1.32 2.51; C16 0.52 -0.95 2.63; H17 -0.51 -1.28 2.52; C18 1.67 -1.79 2.60; H19 1.66 -2.88 2.66; C20 2.83 -0.98 2.57; H21 3.86 -1.33 2.62; C22 0.55 -0.18 7.31; H23 -0.21 0.05 8.04; C24 1.47 0.74 6.73; H25 1.54 1.80 6.97; C26 2.29 0.03 5.82; H27 3.11 0.44 5.23; C28 1.87 -1.33 5.81; H29 2.31 -2.13 5.22; C30 0.79 -1.45 6.73; H31 0.25 -2.37 6.95; Sc(s) 1.58 -0.54 0.36"}, "run_times": ["a search for a fragment's poses with the learned potential PET-MAD (143 atoms): 1,975 s on 16 vCPUs (AMD EPYC).", "relaxations with a learned potential, and not DFT (143 atoms): 35 s on one shared H100.", "rev-vdW-DF2 relaxation of a slab, 5 runs (112 to 143 atoms): 53 to 572 s each on 16 vCPUs (AMD EPYC).", "rev-vdW-DF2 single point on a slab, with a search for lower electronic states, 3 runs (112 to 143 atoms): 47 to 405 s each on 16 vCPUs (AMD EPYC).", "r²SCAN+rVV10 single point on a slab, with a search for lower electronic states, 2 runs (112 to 143 atoms): 153 to 208 s each on 16 vCPUs (AMD EPYC).", "optB88-vdW single point on a slab, with a search for lower electronic states, 2 runs (112 to 143 atoms): 37 to 89 s each on 16 vCPUs (AMD EPYC).", "RPBE single point on a slab, with a search for lower electronic states, 2 runs (112 to 143 atoms): 37 to 54 s each on 16 vCPUs (AMD EPYC).", "rev-vdW-DF2 force constants of an adsorbate by finite differences in the DFT code, 6 runs (143 atoms): 1,039 to 1,452 s each on 16 vCPUs (AMD EPYC)."]}